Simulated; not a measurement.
{"formula": "(NH4)2SeBr6", "space_group": "Fm-3m", "property": "refractive index and optical absorption", "method": {"name": "r²SCAN+rVV10 by independent particles, moved to HSE06's gap, without excitons, local fields, phonons or spin–orbit coupling", "program": "dft", "known_error": "In our tests on three crystals of molecules or rare-gas atoms the refractive index was 6 to 9% too high, partly because their relaxed cells are denser than the measured ones."}, "notes": ["The onsets rest on HSE06's gap, which is too narrow in such crystals, and leave out excitons, which lower a real edge and so take back much of that error, or reverse it. In our two tests, that gap lay 0.3 and 0.4 eV above the measured edge of absorption."], "caution": "Some of these results are doubtful; see the notes after them.", "structure": {"cell": {"a": 10.397}, "sites": [["N", "8c", 0.25, 0.25, 0.25], ["H", "32f", 0.307, 0.307, 0.307], ["Se", "4a", 0, 0, 0], ["Br", "24e", 0.2479, 0, 0]], "relaxed_in": "r²SCAN+rVV10", "starting_structure": "a calculated one from the Open Quantum Materials Database"}, "values": {"refractive_index_at_long_wavelengths": 2.38, "electronic_permittivity": 5.65, "refractive_index_at_589_nm": 2.73, "abbe_number": null, "onset_of_direct_absorption_at_1_per_μm_eV": 2.59, "onset_above_band_gap_eV": 0.35, "onset_of_direct_absorption_at_10_per_μm_eV": 2.64, "direct_absorption_at_589_nm_per_μm": 0, "efficiency_of_an_ideal_solar_cell_0.5_μm_thick_by_direct_absorption_percent": 9.0}, "ground_state": {"method": "r²SCAN+rVV10", "program": "dft", "energy_above_hull_meV_per_atom": 0, "magnetic_order": "none"}, "notes_on_the_results": {"notes": ["Every transition is moved up by 0.46 eV, which makes the least direct gap 2.59 eV, as in HSE06. The band gap in HSE06 is 2.24 eV, and without phonons nothing is absorbed between the two.", "The transition across r²SCAN+rVV10's least direct gap, at L, is allowed: its Kane energy 2|p|²/m is 4.60 eV, as a mean over polarisations. That is summed over the 3 transitions within about 0.03 eV of the lowest.", "Up to 10 eV, the mean ε₂, smoothed by 0.1 eV, has peaks of 8.2 at 3.1 eV, 10 at 4.1 eV, 1.1 at 7.4 eV and 7.4 at 8.8 eV.", "The index rises by 0.6419 from 656 to 486 nm, for an Abbe number of 2.7, which doesn't count, since the crystal absorbs at or near those wavelengths.", "Sunlight (AM1.5G) offers 9.9 mA/cm² above the band gap of 2.24 eV, of which a film 500 nm thick on a mirror, with no reflection at its front, absorbs 5.1 by direct transitions. With only the radiative loss of a perfect absorber with that gap, a film's efficiency would be 9.0%. With so indirect a gap a real film also absorbs with a phonon's help, as silicon does, and could be far more efficient.", "Spin–orbit coupling, which is left out, narrows the least direct gap by 0.12 eV, and may move the onsets by as much.", "The remaining notes are on the crystal's structure and ground state.", "In our tests on crystals of molecules, so narrow a gap in r²SCAN+rVV10 was typically 25 to 40% narrower than HSE06's, which may itself be too narrow."]}, "run_times": {"this_property": ["HSE06 single point with band energies, 2 runs (17 atoms, 3×3×3 k-mesh): 9 s (bands at 1 k-point) and 17 s (bands at 3 k-points) on 16 vCPUs (Intel Xeon).", "r²SCAN+rVV10 single point with independent-particle optics (17 atoms, 4×4×4 k-mesh, 96 bands, k·p interpolation between the k-points): 33 s on 4 vCPUs (Intel Xeon).", "r²SCAN+rVV10 single point with independent-particle optics (17 atoms, 4×4×4 k-mesh, 1 k-point for the optics, 26 empty bands): 21 s on 4 vCPUs (Intel Xeon).", "Together these used 11 vCPU-minutes."]}}